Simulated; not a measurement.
{"formula": "Sr2MnPt3Ge4", "space_group": "P-4m2", "property": "plasma frequency and Fermi velocity", "method": {"name": "r²SCAN", "program": "The DFT code and BoltzTraP2 26.3.1", "known_error": "In our tests on 28 metals, its plasma frequencies missed the measured ones by 13% in the median and were mostly too high, most of all in the magnets Fe and FeSn, at 1.7 and 2.6 times the measured."}, "notes": ["BoltzTraP2 interpolated the bands from 252 irreducible k-points. The sums over the Fermi surface are at 300 K, without spin–orbit coupling. The plasma frequency is Drude's, unscreened. All electrons are taken to have one mean free path λ, which isn't calculated. Correlations that make electrons heavier are left out.", "These are the figures of the magnetic order that is given, and can change much with that order.", "The remaining notes are on the crystal's structure and ground state.", "r²SCAN can give a metal moments that are too large, or that the real one lacks, and can choose the wrong order."], "structure": {"cell": {"a": 4.369, "c": 10.367}, "sites": [["Sr", "2g", 0, 0.5, 0.2535], ["Mn", "1a", 0, 0, 0], ["Pt", "1b", 0.5, 0.5, 0], ["Pt", "2g", 0, 0.5, 0.6211], ["Ge", "1c", 0.5, 0.5, 0.5], ["Ge", "1d", 0, 0, 0.5], ["Ge", "2g", 0, 0.5, 0.8687]], "relaxed_in": "r²SCAN", "starting_structure": "a calculated one from the Alexandria database"}, "values": {"plasma_frequency_eV": 4.26, "rms_fermi_velocity_1e5_m_per_s": 5.93, "resistivity_times_mean_free_path_1e-16_ohm_m2": 16.5, "lowest_plasma_frequency_eV": 2.13, "highest_plasma_frequency_eV": 5.0, "resistivity_times_mean_free_path_along_best_axis_1e-16_ohm_m2": 12.1, "resistivity_times_mean_free_path_along_worst_axis_1e-16_ohm_m2": 62.1, "spin_polarisation_of_current_percent": 11}, "ground_state": {"method": "r²SCAN", "program": "dft", "energy_above_hull_meV_per_atom": 13, "magnetic_order": "ferromagnetic"}, "notes_on_the_results": {"notes": ["The plasma frequency is 5.00 eV in the ab plane and 2.13 along c, with a root mean square of 4.26.", "The resistivity times λ is 12.1 × 10⁻¹⁶ Ω m² in the ab plane and 62.1 along c, with a harmonic mean of 16.5.", "The mean plasma frequency is 3.18 eV for the majority spin and 2.84 eV for the minority spin, which add in squares. In these sums the two spins have 0.21 and 0.18 states per eV and atom, with root-mean-square velocities of 6.05 and 5.79 × 10⁵ m/s. With one relaxation time, the current's spin polarisation is 11%, in favour of the majority spin."]}, "run_times": {"this_property": ["r²SCAN single point with band energies, 5 runs (10 atoms, 512 k-points, spin-polarised): from 29 s (bands at 50 k-points) to 89 s (bands at 320 k-points) on 16 vCPUs, summing to 4.7 min.", "BoltzTraP2, band interpolation and Boltzmann transport, 3 runs (10 atoms, 14 bands): from 9 s (50 irreducible k-points) to 14 s (252 irreducible k-points) on 4 vCPUs (AMD EPYC), summing to 35 s.", "Together these used 77 vCPU-minutes."]}}